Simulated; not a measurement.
{"formula": "Pt3In2As", "space_group": "Cmcm", "property": "orbital make-up of the electronic states", "method": {"name": "r²SCAN, with Löwdin's projections of the states", "program": "our DFT code", "known_error": "In our tests on 61 crystals, our DFT code and VASP agreed within 0.05 eV on a centre and 1 point on a share nine times in ten, but another choice of orbitals often changes a share by 10 to 60% of itself, and typically moves a centre by 0.1 eV, or by 0.3 for an early metal's d and 0.7 for a metal's p."}, "notes": ["Our DFT code projects the states on free atoms' orbitals, made orthogonal by Löwdin's method, and our own script averages over energy, so counts and shares are approximate.", "A shell's centre is the mean energy of the middle 80% of its filled states, over all its element's atoms, and its marks are the means around their 10% and 90% points. Its count includes its share of the bonds, so a formally empty shell has one too.", "Energies are from the Fermi level, and states are counted down to −12 eV, or −17 for In 5s, In 5p, As 4s and As 4p. A shell may have gaps between its marks, so its centre is a mean and needn't be a level. Weight in a distant band can pull a mark far out, and the centre too.", "Densities of states are of both spins, and are converged to about 5%, except beside narrow peaks and in dips. Those at the Fermi level are averaged over about 0.1 eV, so beside a steep edge they take in its tail.", "The rest of the states lies in shells that aren't named, such as most elements' outer s, or in no orbital, as between the atoms. Most metals' empty p shells aren't projected on, so their neighbours' counts and shares take in part of that weight.", "These states are calculated without spin–orbit coupling, which would split In 5p and Pt 5d."], "structure": {"cell": {"a": 12.185, "b": 6.863, "c": 5.491}, "sites": [["Pt", "4a", 0, 0, 0], ["Pt", "8e", 0.3555, 0, 0], ["In", "8g", 0.1792, 0.1555, 0.25], ["As", "4c", 0, 0.6885, 0.25]], "relaxed_in": "r²SCAN", "starting_structure": "a calculated one from the Alexandria database"}, "values": {"filled_shells": {"Pt 5d": {"electrons_per_atom": 8.9, "centre_eV": -3.66, "lower_mark_eV": -5.8, "upper_mark_eV": -2.0}, "In 5s": {"electrons_per_atom": 1.2, "centre_eV": -6.01, "lower_mark_eV": -8.5, "upper_mark_eV": -1.5}, "In 5p": {"electrons_per_atom": 1.9, "centre_eV": -3.97, "lower_mark_eV": -8.1, "upper_mark_eV": -0.7}, "As 4s": {"electrons_per_atom": 1.7, "centre_eV": -11.89, "lower_mark_eV": -13.1, "upper_mark_eV": -4.0}, "As 4p": {"electrons_per_atom": 3.4, "centre_eV": -4.73, "lower_mark_eV": -7.3, "upper_mark_eV": -1.0}}, "states_at_the_fermi_level_per_eV_per_atom": 0.34, "mean_states_per_eV_per_atom_in_ranges_from_the_fermi_level": {"−1.5 to 0 eV": 0.34, "−0.3 to 0 eV": 0.34, "0 to 0.3 eV": 0.4, "0 to 1.5 eV": 0.37}, "shares_at_the_fermi_level_percent": {"Pt 5d": 35, "In 5p": 29, "As 4p": 19, "In 5s": 7, "As 4s": 3, "the rest": 7}, "states_at_the_fermi_level_per_eV_per_atom_of_its_element": {"Pt 5d": 0.24, "In 5s": 0.071, "In 5p": 0.3, "As 4s": 0.055, "As 4p": 0.38}}, "ground_state": {"method": "r²SCAN", "program": "our DFT code", "energy_above_hull_meV_per_atom": 44, "magnetic_order": "none"}, "notes_on_the_results": {"notes": ["Within 1.5 eV of the Fermi level the density of states, per eV and atom and averaged over about 0.1 eV, is highest (0.52) at +1.15 eV. Within 1.5 eV of the Fermi level it is lowest (0.27) at +0.70 eV."]}, "run_times": {"this_property": ["Our DFT code, r²SCAN single point with density of states (12 atoms, 252 k-points, 1,452-point k-mesh for the density of states): 25 s on 16 vCPUs (AMD EPYC)."]}}